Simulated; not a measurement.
{"formula": "EuCuOSe", "space_group": "P4/nmm", "property": "optical response and colour of a metal", "method": {"name": "r²SCAN", "program": "dft", "known_error": "In our tests on 21 metals, its reflectance near 633 nm missed the measured one by 4 percentage points in the median, but by 19 to 28 in copper, TiN and AuAl₂, and in an earlier test by 38 in VN."}, "notes": ["The spectrum is that of independent particles, without local fields or spin–orbit coupling. The free electrons' damping isn't calculated, but taken as 0.1 eV. The transitions between bands are smeared by 0.1 eV, and their lifetimes, which would smooth peaks and dips, are left out.", "A reflectance is a flat surface's at normal incidence, and the colour is that of its mirror reflection in daylight. They and ε are means over polarisations. The film is free-standing and has that mean ε, and the sunlight is AM1.5G. The sphere is far smaller than the wavelength, and a value for a range is a mean over photon energy. The dip is the lowest clear local minimum from 390 to 750 nm, and its place is only rough.", "r²SCAN puts the filled d bands of Cu too high, so any transitions from them begin too low, in a true metal by some tenths of an eV. These are the figures of the magnetic order that is given, and can change much with that order. The plasma energy and colour can be far off if the moments are false. r²SCAN misplaces the f levels of Eu, so the transitions from or to them are unreliable.", "The lowest plasmon is taken as the first energy at which ε₁ rises through zero with an ε₂ under 2, or under 5 if that zero is sharp. The strongest peak of energy loss can lie far higher.", "The remaining notes are on the crystal's structure and ground state.", "r²SCAN can make the volume of a compound of divalent Eu 5% too small. It also binds trivalent Eu too weakly, by about 0.6 eV for each Eu atom beyond its usual error, in our test against measurement.", "r²SCAN can choose the wrong magnetic order in a metal."], "caution": "The crystal's structure or ground state is in some doubt; see the notes after the results.", "structure": {"origin_choice": 2, "cell": {"a": 3.964, "c": 8.943}, "sites": [["Eu", "2c", 0.25, 0.25, 0.3719], ["Cu", "2a", 0.75, 0.25, 0], ["O", "2b", 0.75, 0.25, 0.5], ["Se", "2c", 0.25, 0.25, 0.8338]], "relaxed_in": "r²SCAN", "starting_structure": "a calculated one from the Materials Project"}, "values": {"unscreened_plasma_energy_of_free_electrons_eV": 1.38, "least_unscreened_plasma_energy_over_polarisations_eV": 0.81, "polarisation_of_plasmon_and_onset": "across c", "lowest_plasmon_eV": 1.15, "interband_onset_eV": null, "width_of_clear_window_above_plasmon_eV": 0.65, "reflectance_percent": {"450 nm": 20, "550 nm": 16, "633 nm": 18, "650 nm": 18}, "permittivity_at_633_nm": {"ε1": 5.9, "ε2": 1.4}, "dip_in_reflectance": {"wavelength_nm": 530, "reflectance_percent": 15}, "interband_ε2": {"0.5 eV": 24, "0.75 eV": 5.0, "1 eV": 2.6, "1.25 eV": 1.1, "1.5 eV": 1.0, "2 eV": 1.6, "3 eV": 0.78, "5 eV": 7.3}, "colour_CIELAB": {"L*": 49, "a*": 7, "b*": -6, "C*": 9}, "sunlight_absorbed_by_an_opaque_piece_percent": 78, "daylight_through_a_10_nm_film_percent": 82, "width_of_hyperbolic_range_eV": 0.04, "absorption_of_a_small_sphere_in_water_um2_per_um3": {"400 to 700 nm": 2.8, "700 to 1350 nm": 8.1}, "mean_interband_ε2_from_800_to_2500_nm": 4.4}, "ground_state": {"method": "r²SCAN", "program": "dft", "energy_above_hull_meV_per_atom": 0, "magnetic_order": "ferromagnetic", "kind_of_order_is_decided_in_this_method": false}, "notes_on_the_results": {"notes": ["The free electrons' plasma energy is 1.38 eV (1.6 across c and 0.8 along c). The plasmon is given for light polarised across c, where the crystal conducts best. With the transitions between bands, the lowest plasmon lies at 1.15 eV, where that polarisation's ε₁ rises through zero and ε₂, with the free electrons' part, is 1.1. By axis, the lowest plasmons are: 1.15 eV across c and none under 8 eV (a zero at 0.31 eV is too damped) along c.", "Up to 8 eV, the mean ε₂ of the transitions between bands has local peaks of 2.0 at 2.1 eV, 7.7 at 4.8 eV and 9.2 at 7.1 eV. For light polarised across c, the ε₂ of the transitions between bands is already over 1 at 0.3 eV, the lowest energy that is looked at, so no onset is given. But it falls under 1 higher up. Counting only energies below 5 eV, it stays there longest from 2.34 eV, and that stretch ends at 3.04 eV. It stays under 1 from the plasmon up to 1.80 eV, which is a clear window of 0.65 eV.", "At 633 nm, depending on the polarisation, it reflects 19% across c and 17% along c, a contrast of 2 points.", "Between 0.5 and 5 eV, a small sphere of it in water absorbs with its most prominent peak at 1.01 eV, where its cross-section for each volume is 29 μm² per μm³ and ε is −2.7 + 2.4i for the polarisation that absorbs most. The sphere's plasmon needs ε₁ near −3.5 and a small ε₂.", "From 0.32 eV to 1.15 eV, ε₁ is negative for one polarisation and positive for another, and that is the widest of several such stretches. But to count as hyperbolic it has to be larger in size than ε₂ in both, and no such range is 0.05 eV wide. Within that stretch it comes nearest at 1.03 eV, where ε is −2.3 + 2.1i across c and 3.2 + 2.9i along c.", "The remaining notes are on the crystal's structure and ground state.", "Its Eu has a moment of about 6 μB, which marks it as trivalent, or nearly so. The real trivalent ion has no moment in its ground state, since its orbital moment, which is left out here, cancels its spin. r²SCAN also puts its one empty majority-spin 4f level at or just above the Fermi level, which closes any real gap or makes it far too narrow.", "The magnetic order is undecided, since the lowest states are too close to rank with confidence.", "r²SCAN puts europium's filled 4f states too high, which often closes a gap, and then makes its magnetic order unreliable. In that functional the crystal's electrons nearly fill whole bands, so the real one may well be a semiconductor."]}, "run_times": {"this_property": ["r²SCAN single point with independent-particle optics (8 atoms, 648 k-points, 66 empty bands, spin-polarised): 55 min on 4 vCPUs (AMD EPYC)."]}}